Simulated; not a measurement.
{"material": "amorphous SiO₂/largely crystalline HfO₂ with an oxide layer of 50% B and 50% Zr", "family": "dipole layers between amorphous silica and largely crystalline hafnia", "design": {"dopant": "B", "codopant": "Zr", "share": 50}, "added_cations_1e14_per_cm2": {"B": 3.63, "Zr": 3.63}, "method": "Learned potentials made this structure. NEP89 quenched the two films, and PET-MAD relaxed them, and then, with every mass set to 25 u, melted the middle of the stack at 5000 K, held it at 3200 K for 4.5 ps, cooled it to 1400 K in 9 ps and then to 100 K, and relaxed it. r²SCAN at 500 eV (PAW, Γ point, dipole correction) then relaxed it for up to 12 steps, towards 0.12 eV/Å. Atoms tagged 0 stayed where the potentials put them, and those tagged 2 moved as one body. The undoped stacks' and crystalline oxides' values were calculated beforehand in the DFT code, with the same PAW files. A threshold shift is the vacuum step of a blank, which is the same stack with a layer of HfO₂, less this stack's.", "check_against_measurements": "This method missed its check: for six elements, differences between mean shifts were 0.32 V off, where 0.25 was allowed and predicting no change gives 0.44. That supports a large change's direction, and not its size. The other quantities are unchecked. No measured shift was compared for B. No measured shift was compared for Zr.", "limits": "There is no silicon channel, gate metal or fixed charge, and the layer was put at the interface by hand. The potentials have no explicit long-range electrostatics. PET-MAD's energies favour large dipoles more than r²SCAN's do, so it probably exaggerates differences between layers. The slab's free faces can set its gap. The melt's height is fixed by an assumed volume for each oxide, which the added thickness mostly repeats.", "note": "This is one small glass. Its step scatters from glass to glass by 0.6 to 1.2 V, depending on the layer, so only the mean of many is a prediction. A state's shares are as the DFT code divides it among the atoms, and another division would give other shares.", "zero_of_the_shifts": "The blank only adds HfO₂ to HfO₂, which should shift nothing, yet its vacuum step lies 0.26 ± 0.05 V from that of the stack with no layer, for an unknown cause. So the zero of these shifts is unsure by about that much, and those from the blank were mostly more negative than the measured ones. This layer's mean shift is negative from the blank and positive from the stack with no layer, so the calculation doesn't show which way it moves a threshold.", "threshold_shift_of_all_cells_V": {"mean": -0.126, "standard_error": 0.064, "cells": 127, "mean_from_the_stack_with_no_layer": 0.138}, "r2SCAN": {"vacuum_step_hafnia_less_silica_eV": -2.283, "slab_gap_eV": 4.167, "highest_filled_state_shares": {"O": 0.96, "Si": 0.02, "Hf": 0.0, "Zr": 0.01, "B": 0.01}, "lowest_empty_state_shares": {"O": 0.39, "Si": 0.0, "Hf": 0.6, "Zr": 0.0, "B": 0.0}, "threshold_shift_V": 0.458, "largest_force_left_eV_per_angstrom": 0.115, "dopants": {"B": {"effective_coordination_number": 3.0, "oxygen_bond_angstrom": 1.373, "share_of_its_oxygens_on_Si": 0.67, "share_of_its_oxygens_on_Hf": 0.17}, "Zr": {"effective_coordination_number": 4.9, "oxygen_bond_angstrom": 2.058, "share_of_its_oxygens_on_Si": 0.17, "share_of_its_oxygens_on_Hf": 0.67}}, "Si_O_Si_bridges": 41, "oxygens_on_one_Si": 14, "O_O_bonds": 0}, "structure_from_the_learned_potentials": {"cell_angstrom": [10.5, 10.5, 29.0], "elements": "O Si O O O O O O Si Si O O O Si O O O Si O O Si O O O Si Si O Si Si Si Si O O O O O O Si Si O Si O Si O O O O O Si Si O O O Si O O O Si O O Si O Si O O Si Si O O O O O Hf O O O Hf O O O O O O O O O Hf O Hf O O O O O O O Hf O O O O O Hf O Hf O O O Hf O Hf Hf Hf O O O Hf O Hf Hf O O O Hf Hf O Hf O Hf O O Hf O O O Hf O Hf Hf Hf O Hf O O O O O O Zr O B B Zr O O B B Zr O O O O O Zr O O", "tags": "1100001100011111010100011011000110001000100101011100010010010101011010002121112222112222121221221112211112122222121211112112212221221111121221111111111111111111111111", "positions_angstrom": [[1.086, 3.872, 12.252], [0.832, 1.009, 9.247], [7.84, 9.416, 5.651], [8.157, 5.403, 7.441], [1.144, 0.239, 5.898], [3.814, 4.537, 5.638], [5.451, 0.647, 14.419], [6.925, 0.874, 9.603], [5.002, 1.686, 6.174], [2.759, 5.348, 6.601], [5.724, 2.92, 5.428], [2.842, 2.374, 10.947], [4.506, 0.38, 9.974], [4.34, 1.826, 10.799], [7.37, 5.95, 11.478], [6.095, 8.744, 10.2], [7.448, 3.324, 8.949], [8.885, 5.416, 11.336], [1.737, 1.59, 8.02], [3.596, 8.32, 10.648], [8.158, 5.497, 5.813], [0.932, 2.723, 5.7], [3.029, 6.828, 6.02], [9.204, 5.021, 9.803], [10.236, 8.137, 11.623], [9.995, 9.21, 8.704], [9.697, 8.663, 10.188], [1.332, 2.465, 11.533], [6.322, 9.556, 6.217], [4.019, 7.942, 6.635], [8.679, 4.283, 8.491], [5.118, 6.092, 10.024], [9.943, 6.566, 11.734], [1.177, 5.092, 6.5], [6.14, 9.698, 7.835], [0.122, 8.522, 5.655], [4.906, 3.294, 14.497], [4.744, 5.787, 8.497], [5.435, 4.437, 5.882], [9.903, 0.354, 8.753], [5.049, 7.6, 10.734], [5.652, 0.36, 5.557], [0.051, 3.935, 6.278], [5.508, 7.222, 12.24], [9.838, 3.474, 7.673], [5.171, 2.935, 9.973], [8.956, 8.503, 7.691], [1.726, 10.394, 10.081], [2.439, 9.352, 11.131], [6.292, 2.269, 9.024], [4.578, 7.365, 8.072], [5.369, 8.294, 5.803], [9.338, 4.465, 5.324], [4.628, 1.863, 13.787], [8.583, 6.984, 5.413], [2.973, 9.179, 6.545], [0.394, 2.21, 10.242], [1.333, 9.26, 6.502], [5.412, 1.902, 7.719], [1.314, 8.344, 11.672], [9.041, 8.372, 6.069], [5.04, 1.824, 12.234], [1.845, 1.586, 6.4], [4.542, 0.022, 17.852], [5.596, 4.886, 7.444], [2.132, 2.504, 17.643], [5.894, 10.126, 9.394], [3.397, 1.702, 5.991], [9.236, 4.201, 12.342], [3.217, 5.222, 8.184], [0.969, 8.95, 8.058], [6.674, 5.241, 5.184], [6.52, 7.735, 23.39], [0.97, 2.7, 16.557], [10.476, 5.997, 23.764], [1.337, 6.113, 19.714], [8.065, 9.506, 18.534], [9.334, 4.049, 18.145], [2.418, 9.493, 23.811], [5.222, 9.484, 23.76], [2.736, 4.238, 21.987], [0.017, 4.249, 21.8], [4.021, 9.513, 20.169], [4.436, 2.44, 20.088], [2.418, 5.987, 23.805], [7.992, 0.739, 21.999], [6.518, 0.736, 23.387], [7.664, 9.489, 23.817], [0.106, 4.345, 19.696], [0.023, 0.74, 21.803], [8.881, 8.259, 15.179], [10.468, 2.5, 23.754], [2.742, 0.738, 21.996], [3.994, 5.984, 20.158], [5.273, 7.73, 21.802], [7.995, 7.743, 22.006], [0.085, 7.419, 16.415], [9.87, 2.489, 20.193], [3.029, 1.523, 13.944], [5.266, 4.235, 21.794], [2.412, 2.492, 23.806], [4.007, 7.73, 18.219], [5.724, 10.398, 16.154], [9.366, 9.524, 20.2], [2.882, 9.492, 18.516], [0.025, 7.754, 21.811], [9.619, 8.197, 18.042], [7.989, 4.244, 21.994], [3.856, 5.987, 22.277], [7.659, 2.489, 23.805], [9.107, 5.993, 22.29], [1.268, 4.241, 23.383], [2.684, 6.093, 18.221], [5.271, 0.731, 21.799], [1.592, 8.015, 17.818], [5.221, 5.98, 23.756], [5.511, 7.598, 19.596], [3.585, 2.588, 17.0], [0.204, 7.812, 19.7], [7.797, 5.537, 18.189], [5.217, 2.488, 23.753], [5.717, 8.484, 15.669], [9.311, 6.026, 19.992], [1.274, 7.743, 23.394], [1.269, 0.742, 23.388], [6.206, 1.961, 16.672], [3.858, 9.488, 22.282], [7.664, 5.986, 23.815], [9.102, 2.493, 22.28], [8.702, 2.905, 15.856], [10.474, 9.501, 23.774], [3.853, 2.489, 22.276], [7.58, 10.357, 16.796], [7.202, 1.072, 19.185], [7.09, 7.609, 18.043], [5.394, 0.64, 19.695], [0.105, 4.75, 14.206], [6.514, 4.237, 23.382], [0.191, 0.685, 19.678], [9.111, 9.493, 22.294], [2.743, 7.74, 21.998], [5.161, 4.315, 19.653], [1.389, 9.467, 19.914], [6.524, 5.406, 16.505], [1.912, 1.02, 18.44], [9.537, 8.832, 12.923], [1.132, 1.228, 12.588], [1.24, 5.726, 16.774], [8.057, 2.079, 17.529], [9.53, 0.644, 18.122], [10.476, 4.286, 12.955], [2.356, 0.772, 13.032], [5.24, 3.66, 16.41], [0.616, 8.39, 14.745], [6.522, 9.31, 19.863], [9.849, 8.548, 14.226], [6.641, 6.498, 12.513], [10.206, 4.143, 16.034], [1.826, 3.691, 18.788], [6.534, 5.86, 19.808], [6.731, 3.727, 18.437], [2.974, 10.213, 12.416], [7.053, 6.371, 13.79], [7.128, 7.15, 15.569], [9.054, 6.036, 16.502], [4.258, 4.878, 17.887]]}, "structure_after_r2SCAN": {"cell_angstrom": [10.5, 10.5, 29.0], "elements": "O Si O O O O O O Si Si O O O Si O O O Si O O Si O O O Si Si O Si Si Si Si O O O O O O Si Si O Si O Si O O O O O Si Si O O O Si O O O Si O O Si O Si O O Si Si O O O O O Hf O O O Hf O O O O O O O O O Hf O Hf O O O O O O O Hf O O O O O Hf O Hf O O O Hf O Hf Hf Hf O O O Hf O Hf Hf O O O Hf Hf O Hf O Hf O O Hf O O O Hf O Hf Hf Hf O Hf O O O O O O Zr O B B Zr O O B B Zr O O O O O Zr O O", "tags": "1100001100011111010100011011000110001000100101011100010010010101011010002121112222112222121221221112211112122222121211112112212221221111121221111111111111111111111111", "positions_angstrom": [[1.133, 3.751, 12.328], [0.868, 0.969, 9.251], [7.84, 9.416, 5.651], [8.157, 5.403, 7.441], [1.144, 0.239, 5.898], [3.814, 4.537, 5.638], [5.441, 0.275, 14.584], [6.986, 0.83, 9.572], [5.002, 1.686, 6.174], [2.759, 5.348, 6.601], [5.724, 2.92, 5.428], [2.962, 2.27, 11.098], [4.584, 0.29, 10.041], [4.454, 1.704, 10.919], [7.477, 5.929, 11.557], [6.193, 8.681, 10.203], [7.448, 3.324, 8.949], [8.971, 5.349, 11.371], [1.737, 1.59, 8.02], [3.686, 8.265, 10.657], [8.158, 5.497, 5.813], [0.932, 2.723, 5.7], [3.029, 6.828, 6.02], [9.221, 4.951, 9.832], [10.31, 8.061, 11.627], [9.995, 9.21, 8.704], [9.734, 8.664, 10.22], [1.427, 2.357, 11.6], [6.322, 9.556, 6.217], [4.019, 7.942, 6.635], [8.679, 4.283, 8.491], [5.174, 6.063, 10.018], [10.066, 6.48, 11.686], [1.177, 5.092, 6.5], [6.14, 9.698, 7.835], [0.122, 8.522, 5.655], [5.059, 2.938, 14.688], [4.744, 5.787, 8.497], [5.435, 4.437, 5.882], [9.903, 0.354, 8.753], [5.14, 7.553, 10.756], [5.652, 0.36, 5.557], [0.051, 3.935, 6.278], [5.592, 7.169, 12.271], [9.838, 3.474, 7.673], [5.264, 2.822, 10.092], [8.956, 8.503, 7.691], [1.796, 10.353, 10.06], [2.508, 9.294, 11.1], [6.321, 2.227, 9.025], [4.578, 7.365, 8.072], [5.369, 8.294, 5.803], [9.338, 4.465, 5.324], [4.719, 1.546, 13.921], [8.583, 6.984, 5.413], [2.973, 9.179, 6.545], [0.499, 2.144, 10.299], [1.333, 9.26, 6.502], [5.412, 1.902, 7.719], [1.382, 8.286, 11.626], [9.041, 8.372, 6.069], [5.147, 1.588, 12.365], [1.845, 1.586, 6.4], [4.758, -0.433, 18.034], [5.596, 4.886, 7.444], [2.353, 2.072, 17.847], [5.96, 10.072, 9.408], [3.397, 1.702, 5.991], [9.298, 4.174, 12.432], [3.217, 5.222, 8.184], [0.969, 8.95, 8.058], [6.674, 5.241, 5.184], [6.777, 7.275, 23.598], [1.209, 2.289, 16.741], [10.733, 5.536, 23.971], [1.548, 5.684, 19.888], [8.26, 9.076, 18.709], [9.555, 3.624, 18.344], [2.675, 9.032, 24.018], [5.48, 9.024, 23.967], [2.994, 3.777, 22.194], [0.274, 3.788, 22.008], [4.233, 9.066, 20.371], [4.66, 1.986, 20.308], [2.676, 5.526, 24.012], [8.249, 0.278, 22.207], [6.775, 0.275, 23.594], [7.921, 9.029, 24.024], [0.318, 3.906, 19.891], [0.28, 0.279, 22.011], [9.049, 7.811, 15.269], [10.725, 2.039, 23.962], [2.999, 0.277, 22.203], [4.216, 5.52, 20.368], [5.53, 7.269, 22.009], [8.252, 7.282, 22.213], [0.286, 6.999, 16.54], [10.096, 2.04, 20.394], [3.097, 1.318, 14.042], [5.523, 3.774, 22.001], [2.669, 2.031, 24.013], [4.207, 7.278, 18.449], [5.899, 10.036, 16.308], [9.572, 9.069, 20.39], [3.092, 9.037, 18.711], [0.282, 7.293, 22.018], [9.834, 7.789, 18.194], [8.246, 3.783, 22.201], [4.114, 5.526, 22.484], [7.916, 2.029, 24.013], [9.364, 5.532, 22.497], [1.526, 3.781, 23.591], [2.878, 5.65, 18.392], [5.529, 0.271, 22.006], [1.8, 7.582, 17.957], [5.478, 5.52, 23.963], [5.737, 7.145, 19.797], [3.823, 2.129, 17.23], [0.396, 7.366, 19.868], [7.995, 5.094, 18.358], [5.474, 2.027, 23.96], [5.953, 8.115, 15.876], [9.539, 5.589, 20.201], [1.532, 7.282, 23.601], [1.526, 0.281, 23.596], [6.438, 1.554, 16.795], [4.115, 9.028, 22.49], [7.921, 5.525, 24.022], [9.359, 2.032, 22.488], [8.921, 2.485, 16.056], [10.731, 9.04, 23.982], [4.11, 2.028, 22.483], [7.763, 9.95, 16.984], [7.387, 0.628, 19.359], [7.3, 7.164, 18.255], [5.595, 0.184, 19.895], [0.159, 4.401, 14.371], [6.772, 3.776, 23.589], [0.4, 0.233, 19.874], [9.368, 9.032, 22.502], [3.0, 7.28, 22.206], [5.367, 3.863, 19.842], [1.6, 9.004, 20.092], [6.733, 4.985, 16.667], [2.116, 0.6, 18.66], [9.689, 8.601, 13.054], [1.198, 1.125, 12.653], [1.428, 5.3, 16.937], [8.266, 1.638, 17.707], [9.739, 0.212, 18.326], [10.527, 4.117, 13.056], [2.415, 0.639, 13.081], [5.443, 3.25, 16.585], [0.777, 7.952, 14.836], [6.73, 8.87, 20.06], [10.016, 8.163, 14.319], [6.684, 6.395, 12.58], [10.422, 3.721, 16.206], [2.045, 3.274, 18.98], [6.748, 5.399, 19.993], [6.929, 3.286, 18.608], [3.027, 10.11, 12.419], [6.991, 6.128, 13.879], [7.304, 6.734, 15.695], [9.256, 5.623, 16.685], [4.472, 4.454, 18.076]]}, "run_times": ["melt and quench of 2 cells with the learned potential PET-MAD, 64 runs (166 atoms): 2,030 to 6,661 s each on 4 vCPUs (AMD EPYC, Intel Xeon).", "r²SCAN relaxation, 127 runs (166 atoms): 93 to 760 s each on 16 vCPUs (AMD EPYC, Intel Xeon).", "HSE06 single point, 4 runs (166 atoms): 392 to 608 s each on 16 vCPUs (AMD EPYC)."]}